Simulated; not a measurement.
{"series": "Binding of L, with a charge of −1, to give Al(III) with 1 × L, at a net charge of +2", "what_changes": "the ligand L", "about": "These values are gathered from the members' own records, and the series may have further members that aren't given here. A pair of members is compared in the methods that have both. The methods disagree on it if two put it in opposite orders, each by more than any stated margin, and it's otherwise too close to tell if one is within that margin. Signs are counted likewise. A percentage is null where the mean size is within the margin. Agreement between methods doesn't show that they're right.", "quantities": [{"quantity": "log₁₀ K of binding, with 12 outer waters", "methods_and_checks": ["Single points in def2-TZVPD and SMD water, with any CCSD(T) in a local approximation (DLPNO) and near its basis limit, on B3LYP-D4's structures and vibrations of the lowest forms that a learned potential proposed, at 25 °C. Any CCSD(T) has ωB97M-V's outer waters. All methods share their arrangements, which scatter by about 6 kJ/mol a solute, so small differences between members may be chance. Against 553 binding constants that were measured, or follow from measured constants, ωB97M-V's values with 12 outer waters were 2.5 powers of ten off on average (50% of their mean size), with a mean error of +1.8. The other methods' average misses were: PBE0-D3(BJ) 3.3, r²SCAN-D4 2.9, CCSD(T) 2.5 (on 131). Between like-charged cases that differ only in the ion or the ligand, the 2741 changes were off by 67% of their measured mean size, and 92% of the 1754 of a power of ten or more had the right sign. Within one oxidation state, the 2708 changes were off by 67% of their measured mean size, and 92% of the 1736 of a power of ten or more had the right sign. The check of ωB97M-V, whose marks were 2 powers of ten, 50% and 85%, was missed."], "members": [{"member": "8-hydroxyquinolinate, as C₉H₆NO⁻", "note": "[Al(H₂O)₆]³⁺ + C₉H₆NO⁻ ⇌ [Al(C₉H₆NO)(H₂O)₄]²⁺ + 2 H₂O.", "ωB97M-V": 11.4, "PBE0-D3(BJ)": 12.5, "r²SCAN-D4": 10.2, "CCSD(T)": 11.5}, {"member": "L-alaninate, as C₃H₆NO₂⁻", "note": "[Al(H₂O)₆]³⁺ + C₃H₆NO₂⁻ ⇌ [Al(C₃H₇NO₂)(OH)(H₂O)₄]²⁺ + H₂O.", "ωB97M-V": 6.3, "PBE0-D3(BJ)": 7.5, "r²SCAN-D4": 6.8, "CCSD(T)": 6.5}, {"member": "L-histidinate, as C₆H₈N₃O₂⁻", "note": "[Al(H₂O)₆]³⁺ + C₆H₈N₃O₂⁻ ⇌ [Al(C₆H₈N₃O₂)(H₂O)₃]²⁺ + 3 H₂O.", "ωB97M-V": 8.8, "PBE0-D3(BJ)": 10.5, "r²SCAN-D4": 7.6, "CCSD(T)": 9.4}, {"member": "L-lactate, as C₃H₅O₃⁻", "note": "[Al(H₂O)₆]³⁺ + C₃H₅O₃⁻ ⇌ [Al(C₃H₅O₃)(H₂O)₄]²⁺ + 2 H₂O.", "ωB97M-V": 5.8, "PBE0-D3(BJ)": 6.6, "r²SCAN-D4": 6.0, "CCSD(T)": 6.6}, {"member": "L-prolinate, as C₅H₈NO₂⁻", "note": "[Al(H₂O)₆]³⁺ + C₅H₈NO₂⁻ ⇌ [Al(C₅H₉NO₂)(OH)(H₂O)₄]²⁺ + H₂O.", "ωB97M-V": 7.8, "PBE0-D3(BJ)": 7.9, "r²SCAN-D4": 7.4, "CCSD(T)": 8.3}, {"member": "L-serinate, as C₃H₆NO₃⁻", "note": "[Al(H₂O)₆]³⁺ + C₃H₆NO₃⁻ ⇌ [Al(C₃H₆NO₃)(H₂O)₄]²⁺ + 2 H₂O.", "ωB97M-V": 6.8, "PBE0-D3(BJ)": 8.5, "r²SCAN-D4": 6.5, "CCSD(T)": 7.4}, {"member": "acetate, as C₂H₃O₂⁻", "note": "[Al(H₂O)₆]³⁺ + C₂H₃O₂⁻ ⇌ [Al(C₂H₃O₂)(H₂O)₅]²⁺ + H₂O.", "ωB97M-V": 3.9, "PBE0-D3(BJ)": 4.2, "r²SCAN-D4": 3.5, "CCSD(T)": 3.9}, {"member": "acetohydroxamate, as C₂H₄NO₂⁻", "note": "[Al(H₂O)₆]³⁺ + C₂H₄NO₂⁻ ⇌ [Al(C₂H₄NO₂)(H₂O)₄]²⁺ + 2 H₂O.", "ωB97M-V": 10.3, "PBE0-D3(BJ)": 10.3, "r²SCAN-D4": 8.8, "CCSD(T)": 10.3}, {"member": "acetylacetonate, as C₅H₇O₂⁻", "note": "[Al(H₂O)₆]³⁺ + C₅H₇O₂⁻ ⇌ [Al(C₅H₇O₂)(H₂O)₄]²⁺ + 2 H₂O.", "ωB97M-V": 14.0, "PBE0-D3(BJ)": 15.1, "r²SCAN-D4": 14.0, "CCSD(T)": 13.4}, {"member": "benzoate, as C₇H₅O₂⁻", "note": "[Al(H₂O)₆]³⁺ + C₇H₅O₂⁻ ⇌ [Al(C₇H₅O₂)(H₂O)₅]²⁺ + H₂O.", "ωB97M-V": 3.7, "PBE0-D3(BJ)": 3.9, "r²SCAN-D4": 3.2, "CCSD(T)": 3.3}, {"member": "bicinate, as C₆H₁₂NO₄⁻", "note": "[Al(H₂O)₆]³⁺ + C₆H₁₂NO₄⁻ ⇌ [Al(C₆H₁₃NO₄)(OH)(H₂O)₄]²⁺ + H₂O.", "ωB97M-V": 10.3, "PBE0-D3(BJ)": 10.8, "r²SCAN-D4": 11.1}, {"member": "bromide, as Br⁻", "note": "[Al(H₂O)₆]³⁺ + Br⁻ ⇌ [AlBr(H₂O)₅]²⁺ + H₂O.", "ωB97M-V": -6.9, "PBE0-D3(BJ)": -6.9, "r²SCAN-D4": -7.8, "CCSD(T)": -6.2}, {"member": "chloride, as Cl⁻", "note": "[Al(H₂O)₆]³⁺ + Cl⁻ ⇌ [AlCl(H₂O)₅]²⁺ + H₂O.", "ωB97M-V": -4.2, "PBE0-D3(BJ)": -4.3, "r²SCAN-D4": -5.3, "CCSD(T)": -3.2}, {"member": "fluoride, as F⁻", "note": "[Al(H₂O)₆]³⁺ + F⁻ ⇌ [AlF(H₂O)₅]²⁺ + H₂O.", "ωB97M-V": 6.1, "PBE0-D3(BJ)": 5.8, "r²SCAN-D4": 5.9, "CCSD(T)": 8.0}, {"member": "formate, as CHO₂⁻", "note": "[Al(H₂O)₆]³⁺ + CHO₂⁻ ⇌ [Al(CHO₂)(H₂O)₅]²⁺ + H₂O.", "ωB97M-V": 1.3, "PBE0-D3(BJ)": 2.0, "r²SCAN-D4": 1.5, "CCSD(T)": 1.9}, {"member": "glycinate, as C₂H₄NO₂⁻", "note": "[Al(H₂O)₆]³⁺ + C₂H₄NO₂⁻ ⇌ [Al(C₂H₄NO₂)(H₂O)₄]²⁺ + 2 H₂O.", "ωB97M-V": 8.1, "PBE0-D3(BJ)": 9.1, "r²SCAN-D4": 7.5, "CCSD(T)": 9.0}, {"member": "glycolate, as C₂H₃O₃⁻", "note": "[Al(H₂O)₆]³⁺ + C₂H₃O₃⁻ ⇌ [Al(C₂H₃O₃)(H₂O)₄]²⁺ + 2 H₂O.", "ωB97M-V": 5.5, "PBE0-D3(BJ)": 7.1, "r²SCAN-D4": 5.9, "CCSD(T)": 6.6}, {"member": "hexafluoroacetylacetonate, as C₅HF₆O₂⁻", "note": "[Al(H₂O)₆]³⁺ + C₅HF₆O₂⁻ ⇌ [Al(C₅HF₆O₂)(H₂O)₄]²⁺ + 2 H₂O.", "ωB97M-V": 4.0, "PBE0-D3(BJ)": 5.8, "r²SCAN-D4": 4.4}, {"member": "hypophosphite, as H₂PO₂⁻", "note": "[Al(H₂O)₆]³⁺ + H₂PO₂⁻ ⇌ [Al(H₂PO₂)(H₂O)₅]²⁺ + H₂O.", "ωB97M-V": 3.8, "PBE0-D3(BJ)": 4.5, "r²SCAN-D4": 3.8, "CCSD(T)": 4.2}, {"member": "maltolate, as C₆H₅O₃⁻", "note": "[Al(H₂O)₆]³⁺ + C₆H₅O₃⁻ ⇌ [Al(C₆H₅O₃)(H₂O)₄]²⁺ + 2 H₂O.", "ωB97M-V": 12.6, "PBE0-D3(BJ)": 13.4, "r²SCAN-D4": 11.7, "CCSD(T)": 11.5}, {"member": "methanesulfonate, as CH₃O₃S⁻", "note": "[Al(H₂O)₆]³⁺ + CH₃O₃S⁻ ⇌ [Al(CH₃O₃S)(H₂O)₅]²⁺ + H₂O.", "ωB97M-V": 1.0, "PBE0-D3(BJ)": 1.1, "r²SCAN-D4": 0.8, "CCSD(T)": 1.1}, {"member": "nitrate, as NO₃⁻", "note": "[Al(H₂O)₆]³⁺ + NO₃⁻ ⇌ [Al(NO₃)(H₂O)₅]²⁺ + H₂O.", "ωB97M-V": -1.0, "PBE0-D3(BJ)": 0.1, "r²SCAN-D4": -0.1, "CCSD(T)": 0.1}, {"member": "nitrite, as NO₂⁻", "note": "[Al(H₂O)₆]³⁺ + NO₂⁻ ⇌ [Al(NO₂)(H₂O)₅]²⁺ + H₂O.", "ωB97M-V": 1.6, "PBE0-D3(BJ)": 2.1, "r²SCAN-D4": 1.9, "CCSD(T)": 2.5}, {"member": "peroxide, as HO₂⁻", "note": "[Al(H₂O)₆]³⁺ + HO₂⁻ ⇌ [Al(HO₂)(H₂O)₅]²⁺ + H₂O.", "ωB97M-V": 6.6, "PBE0-D3(BJ)": 6.3, "r²SCAN-D4": 5.4, "CCSD(T)": 7.3}, {"member": "phenolate, as C₆H₅O⁻", "note": "[Al(H₂O)₆]³⁺ + C₆H₅O⁻ ⇌ [Al(C₆H₅O)(H₂O)₅]²⁺ + H₂O.", "ωB97M-V": 4.1, "PBE0-D3(BJ)": 4.3, "r²SCAN-D4": 2.5, "CCSD(T)": 4.0}, {"member": "picolinate, as C₆H₄NO₂⁻", "note": "[Al(H₂O)₆]³⁺ + C₆H₄NO₂⁻ ⇌ [Al(C₆H₄NO₂)(H₂O)₄]²⁺ + 2 H₂O.", "ωB97M-V": 6.6, "PBE0-D3(BJ)": 8.7, "r²SCAN-D4": 6.5, "CCSD(T)": 7.0}, {"member": "silicate, as H₃SiO₄⁻", "note": "[Al(H₂O)₆]³⁺ + H₃SiO₄⁻ ⇌ [Al(H₃SiO₄)(H₂O)₅]²⁺ + H₂O.", "ωB97M-V": 5.1, "PBE0-D3(BJ)": 4.3, "r²SCAN-D4": 3.1, "CCSD(T)": 5.0}, {"member": "sulfamate, as H₂NSO₃⁻", "note": "[Al(H₂O)₆]³⁺ + H₂NSO₃⁻ ⇌ [Al(H₂NSO₃)(H₂O)₅]²⁺ + H₂O.", "ωB97M-V": -1.7, "PBE0-D3(BJ)": -0.4, "r²SCAN-D4": -1.6, "CCSD(T)": -1.6}, {"member": "thiocyanate, as NCS⁻", "note": "[Al(H₂O)₆]³⁺ + NCS⁻ ⇌ [Al(NCS)(H₂O)₅]²⁺ + H₂O.", "ωB97M-V": 0.4, "PBE0-D3(BJ)": 1.2, "r²SCAN-D4": 0.9, "CCSD(T)": -0.3}, {"member": "trifluoroacetate, as C₂F₃O₂⁻", "note": "[Al(H₂O)₆]³⁺ + C₂F₃O₂⁻ ⇌ [Al(C₂F₃O₂)(H₂O)₅]²⁺ + H₂O.", "ωB97M-V": 2.1, "PBE0-D3(BJ)": 3.4, "r²SCAN-D4": 2.4, "CCSD(T)": 2.3}, {"member": "β-alaninate, as C₃H₆NO₂⁻", "note": "[Al(H₂O)₆]³⁺ + C₃H₆NO₂⁻ ⇌ [Al(C₃H₇NO₂)(OH)(H₂O)₄]²⁺ + H₂O.", "ωB97M-V": 5.3, "PBE0-D3(BJ)": 6.5, "r²SCAN-D4": 5.4, "CCSD(T)": 5.4}], "agreement": {"margin": 0.5, "all methods": {"on_each_member's_sign": {"agree": 28, "disagree": 0, "too_close_to_tell": 3}, "on_each_pair's_order": {"agree": 400, "disagree": 15, "too_close_to_tell": 50}}, "PBE0-D3(BJ) against ωB97M-V": {"on_each_member's_sign": {"agree": 28, "disagree": 0, "too_close_to_tell": 3}, "on_each_pair's_order": {"agree": 412, "disagree": 6, "too_close_to_tell": 47}, "mean_difference": 0.723, "mean_absolute_difference_as_percent_of_the_mean_size": 14.3, "mean_absolute_difference_in_changes_between_members_as_percent_of_their_mean_size": 15.5}, "r²SCAN-D4 against ωB97M-V": {"on_each_member's_sign": {"agree": 29, "disagree": 0, "too_close_to_tell": 2}, "on_each_pair's_order": {"agree": 418, "disagree": 4, "too_close_to_tell": 43}, "mean_difference": -0.31, "mean_absolute_difference_as_percent_of_the_mean_size": 10.7, "mean_absolute_difference_in_changes_between_members_as_percent_of_their_mean_size": 16.1}, "CCSD(T) against ωB97M-V": {"on_each_member's_sign": {"agree": 27, "disagree": 0, "too_close_to_tell": 2}, "on_each_pair's_order": {"agree": 371, "disagree": 1, "too_close_to_tell": 34}, "mean_difference": 0.345, "mean_absolute_difference_as_percent_of_the_mean_size": 9.8, "mean_absolute_difference_in_changes_between_members_as_percent_of_their_mean_size": 13.0}}}, {"quantity": "log₁₀ K of binding, with no outer waters", "methods_and_checks": ["Single points in def2-TZVPD and SMD water, with any CCSD(T) in a local approximation (DLPNO) and near its basis limit, on B3LYP-D4's structures and vibrations of the lowest forms that a learned potential proposed, at 25 °C. Each species' form was chosen by ωB97M-V, allowing for outer waters, and so needn't be its lowest without them, or in another method. Against 553 binding constants that were measured, or follow from measured constants, ωB97M-V's values with no outer waters were 9.3 powers of ten off on average (185% of their mean size), with a mean error of +9.3. The other methods' average misses were: PBE0-D3(BJ) 10.0, r²SCAN-D4 10.1, LC-ωPBE-D3(BJ) 10.4, CCSD(T) 9.1 (on 188). Between like-charged cases that differ only in the ion or the ligand, the 2741 changes were off by 121% of their measured mean size, and 93% of the 1754 of a power of ten or more had the right sign. Within one oxidation state, the 2708 changes were off by 120% of their measured mean size, and 93% of the 1736 of a power of ten or more had the right sign. The check of ωB97M-V, whose marks were 2 powers of ten, 50% and 85%, was missed."], "members": [{"member": "8-hydroxyquinolinate, as C₉H₆NO⁻", "note": "[Al(H₂O)₆]³⁺ + C₉H₆NO⁻ ⇌ [Al(C₉H₆NO)(H₂O)₄]²⁺ + 2 H₂O.", "ωB97M-V": 24.4, "PBE0-D3(BJ)": 24.6, "r²SCAN-D4": 23.1, "LC-ωPBE-D3(BJ)": 26.1, "CCSD(T)": 24.5}, {"member": "L-alaninate, as C₃H₆NO₂⁻", "note": "[Al(H₂O)₆]³⁺ + C₃H₆NO₂⁻ ⇌ [Al(C₃H₇NO₂)(OH)(H₂O)₄]²⁺ + H₂O.", "ωB97M-V": 19.3, "PBE0-D3(BJ)": 20.3, "r²SCAN-D4": 20.3, "LC-ωPBE-D3(BJ)": 20.1, "CCSD(T)": 19.5}, {"member": "L-histidinate, as C₆H₈N₃O₂⁻", "note": "[Al(H₂O)₆]³⁺ + C₆H₈N₃O₂⁻ ⇌ [Al(C₆H₈N₃O₂)(H₂O)₃]²⁺ + 3 H₂O.", "ωB97M-V": 26.2, "PBE0-D3(BJ)": 27.5, "r²SCAN-D4": 25.2, "LC-ωPBE-D3(BJ)": 29.7, "CCSD(T)": 26.9}, {"member": "L-lactate, as C₃H₅O₃⁻", "note": "[Al(H₂O)₆]³⁺ + C₃H₅O₃⁻ ⇌ [Al(C₃H₅O₃)(H₂O)₄]²⁺ + 2 H₂O.", "ωB97M-V": 12.4, "PBE0-D3(BJ)": 12.4, "r²SCAN-D4": 11.7, "LC-ωPBE-D3(BJ)": 13.1, "CCSD(T)": 13.3}, {"member": "L-prolinate, as C₅H₈NO₂⁻", "note": "[Al(H₂O)₆]³⁺ + C₅H₈NO₂⁻ ⇌ [Al(C₅H₉NO₂)(OH)(H₂O)₄]²⁺ + H₂O.", "ωB97M-V": 19.8, "PBE0-D3(BJ)": 20.7, "r²SCAN-D4": 20.6, "LC-ωPBE-D3(BJ)": 20.6, "CCSD(T)": 20.2}, {"member": "L-serinate, as C₃H₆NO₃⁻", "note": "[Al(H₂O)₆]³⁺ + C₃H₆NO₃⁻ ⇌ [Al(C₃H₆NO₃)(H₂O)₄]²⁺ + 2 H₂O.", "ωB97M-V": 19.5, "PBE0-D3(BJ)": 20.6, "r²SCAN-D4": 19.2, "LC-ωPBE-D3(BJ)": 21.1, "CCSD(T)": 20.2}, {"member": "acetate, as C₂H₃O₂⁻", "note": "[Al(H₂O)₆]³⁺ + C₂H₃O₂⁻ ⇌ [Al(C₂H₃O₂)(H₂O)₅]²⁺ + H₂O.", "ωB97M-V": 13.7, "PBE0-D3(BJ)": 14.3, "r²SCAN-D4": 14.4, "LC-ωPBE-D3(BJ)": 13.8, "CCSD(T)": 13.7}, {"member": "acetohydroxamate, as C₂H₄NO₂⁻", "note": "[Al(H₂O)₆]³⁺ + C₂H₄NO₂⁻ ⇌ [Al(C₂H₄NO₂)(H₂O)₄]²⁺ + 2 H₂O.", "ωB97M-V": 26.2, "PBE0-D3(BJ)": 25.7, "r²SCAN-D4": 25.2, "LC-ωPBE-D3(BJ)": 26.6, "CCSD(T)": 26.3}, {"member": "acetylacetonate, as C₅H₇O₂⁻", "note": "[Al(H₂O)₆]³⁺ + C₅H₇O₂⁻ ⇌ [Al(C₅H₇O₂)(H₂O)₄]²⁺ + 2 H₂O.", "ωB97M-V": 24.6, "PBE0-D3(BJ)": 24.5, "r²SCAN-D4": 23.8, "LC-ωPBE-D3(BJ)": 25.1, "CCSD(T)": 24.0}, {"member": "benzoate, as C₇H₅O₂⁻", "note": "[Al(H₂O)₆]³⁺ + C₇H₅O₂⁻ ⇌ [Al(C₇H₅O₂)(H₂O)₅]²⁺ + H₂O.", "ωB97M-V": 12.9, "PBE0-D3(BJ)": 13.7, "r²SCAN-D4": 13.7, "LC-ωPBE-D3(BJ)": 13.1, "CCSD(T)": 12.5}, {"member": "bicinate, as C₆H₁₂NO₄⁻", "note": "[Al(H₂O)₆]³⁺ + C₆H₁₂NO₄⁻ ⇌ [Al(C₆H₁₃NO₄)(OH)(H₂O)₄]²⁺ + H₂O.", "ωB97M-V": 19.9, "PBE0-D3(BJ)": 20.2, "r²SCAN-D4": 20.2, "LC-ωPBE-D3(BJ)": 20.2}, {"member": "bromide, as Br⁻", "note": "[Al(H₂O)₆]³⁺ + Br⁻ ⇌ [AlBr(H₂O)₅]²⁺ + H₂O.", "ωB97M-V": 2.1, "PBE0-D3(BJ)": 3.0, "r²SCAN-D4": 2.1, "LC-ωPBE-D3(BJ)": 3.4, "CCSD(T)": 2.8}, {"member": "chloride, as Cl⁻", "note": "[Al(H₂O)₆]³⁺ + Cl⁻ ⇌ [AlCl(H₂O)₅]²⁺ + H₂O.", "ωB97M-V": 7.0, "PBE0-D3(BJ)": 7.7, "r²SCAN-D4": 7.1, "LC-ωPBE-D3(BJ)": 8.1, "CCSD(T)": 8.0}, {"member": "fluoride, as F⁻", "note": "[Al(H₂O)₆]³⁺ + F⁻ ⇌ [AlF(H₂O)₅]²⁺ + H₂O.", "ωB97M-V": 25.7, "PBE0-D3(BJ)": 25.7, "r²SCAN-D4": 26.7, "LC-ωPBE-D3(BJ)": 24.6, "CCSD(T)": 27.6}, {"member": "formate, as CHO₂⁻", "note": "[Al(H₂O)₆]³⁺ + CHO₂⁻ ⇌ [Al(CHO₂)(H₂O)₅]²⁺ + H₂O.", "ωB97M-V": 11.4, "PBE0-D3(BJ)": 11.6, "r²SCAN-D4": 11.9, "LC-ωPBE-D3(BJ)": 11.3, "CCSD(T)": 12.0}, {"member": "glycinate, as C₂H₄NO₂⁻", "note": "[Al(H₂O)₆]³⁺ + C₂H₄NO₂⁻ ⇌ [Al(C₂H₄NO₂)(H₂O)₄]²⁺ + 2 H₂O.", "ωB97M-V": 19.6, "PBE0-D3(BJ)": 20.4, "r²SCAN-D4": 19.1, "LC-ωPBE-D3(BJ)": 21.1, "CCSD(T)": 20.5}, {"member": "glycolate, as C₂H₃O₃⁻", "note": "[Al(H₂O)₆]³⁺ + C₂H₃O₃⁻ ⇌ [Al(C₂H₃O₃)(H₂O)₄]²⁺ + 2 H₂O.", "ωB97M-V": 11.8, "PBE0-D3(BJ)": 11.6, "r²SCAN-D4": 11.0, "LC-ωPBE-D3(BJ)": 12.3, "CCSD(T)": 12.9}, {"member": "hexafluoroacetylacetonate, as C₅HF₆O₂⁻", "note": "[Al(H₂O)₆]³⁺ + C₅HF₆O₂⁻ ⇌ [Al(C₅HF₆O₂)(H₂O)₄]²⁺ + 2 H₂O.", "ωB97M-V": 10.0, "PBE0-D3(BJ)": 10.1, "r²SCAN-D4": 9.4, "LC-ωPBE-D3(BJ)": 10.5}, {"member": "hypophosphite, as H₂PO₂⁻", "note": "[Al(H₂O)₆]³⁺ + H₂PO₂⁻ ⇌ [Al(H₂PO₂)(H₂O)₅]²⁺ + H₂O.", "ωB97M-V": 13.4, "PBE0-D3(BJ)": 13.9, "r²SCAN-D4": 13.5, "LC-ωPBE-D3(BJ)": 14.0, "CCSD(T)": 13.9}, {"member": "maltolate, as C₆H₅O₃⁻", "note": "[Al(H₂O)₆]³⁺ + C₆H₅O₃⁻ ⇌ [Al(C₆H₅O₃)(H₂O)₄]²⁺ + 2 H₂O.", "ωB97M-V": 25.5, "PBE0-D3(BJ)": 24.9, "r²SCAN-D4": 24.0, "LC-ωPBE-D3(BJ)": 25.9, "CCSD(T)": 24.4}, {"member": "methanesulfonate, as CH₃O₃S⁻", "note": "[Al(H₂O)₆]³⁺ + CH₃O₃S⁻ ⇌ [Al(CH₃O₃S)(H₂O)₅]²⁺ + H₂O.", "ωB97M-V": 4.8, "PBE0-D3(BJ)": 5.2, "r²SCAN-D4": 4.9, "LC-ωPBE-D3(BJ)": 5.1, "CCSD(T)": 4.8}, {"member": "nitrate, as NO₃⁻", "note": "[Al(H₂O)₆]³⁺ + NO₃⁻ ⇌ [Al(NO₃)(H₂O)₅]²⁺ + H₂O.", "ωB97M-V": 2.5, "PBE0-D3(BJ)": 2.4, "r²SCAN-D4": 2.9, "LC-ωPBE-D3(BJ)": 2.0, "CCSD(T)": 3.6}, {"member": "nitrite, as NO₂⁻", "note": "[Al(H₂O)₆]³⁺ + NO₂⁻ ⇌ [Al(NO₂)(H₂O)₅]²⁺ + H₂O.", "ωB97M-V": 7.1, "PBE0-D3(BJ)": 6.8, "r²SCAN-D4": 7.3, "LC-ωPBE-D3(BJ)": 6.6, "CCSD(T)": 7.9}, {"member": "peroxide, as HO₂⁻", "note": "[Al(H₂O)₆]³⁺ + HO₂⁻ ⇌ [Al(HO₂)(H₂O)₅]²⁺ + H₂O.", "ωB97M-V": 18.5, "PBE0-D3(BJ)": 18.8, "r²SCAN-D4": 19.2, "LC-ωPBE-D3(BJ)": 18.3, "CCSD(T)": 19.2}, {"member": "phenolate, as C₆H₅O⁻", "note": "[Al(H₂O)₆]³⁺ + C₆H₅O⁻ ⇌ [Al(C₆H₅O)(H₂O)₅]²⁺ + H₂O.", "ωB97M-V": 16.7, "PBE0-D3(BJ)": 16.3, "r²SCAN-D4": 15.5, "LC-ωPBE-D3(BJ)": 17.0, "CCSD(T)": 16.7}, {"member": "picolinate, as C₆H₄NO₂⁻", "note": "[Al(H₂O)₆]³⁺ + C₆H₄NO₂⁻ ⇌ [Al(C₆H₄NO₂)(H₂O)₄]²⁺ + 2 H₂O.", "ωB97M-V": 17.1, "PBE0-D3(BJ)": 18.1, "r²SCAN-D4": 17.0, "LC-ωPBE-D3(BJ)": 18.7, "CCSD(T)": 17.5}, {"member": "silicate, as H₃SiO₄⁻", "note": "[Al(H₂O)₆]³⁺ + H₃SiO₄⁻ ⇌ [Al(H₃SiO₄)(H₂O)₅]²⁺ + H₂O.", "ωB97M-V": 19.7, "PBE0-D3(BJ)": 20.4, "r²SCAN-D4": 20.2, "LC-ωPBE-D3(BJ)": 20.1, "CCSD(T)": 19.6}, {"member": "sulfamate, as H₂NSO₃⁻", "note": "[Al(H₂O)₆]³⁺ + H₂NSO₃⁻ ⇌ [Al(H₂NSO₃)(H₂O)₅]²⁺ + H₂O.", "ωB97M-V": 3.8, "PBE0-D3(BJ)": 4.8, "r²SCAN-D4": 4.5, "LC-ωPBE-D3(BJ)": 4.3, "CCSD(T)": 3.9}, {"member": "thiocyanate, as NCS⁻", "note": "[Al(H₂O)₆]³⁺ + NCS⁻ ⇌ [Al(NCS)(H₂O)₅]²⁺ + H₂O.", "ωB97M-V": 7.3, "PBE0-D3(BJ)": 8.8, "r²SCAN-D4": 8.6, "LC-ωPBE-D3(BJ)": 8.2, "CCSD(T)": 6.6}, {"member": "trifluoroacetate, as C₂F₃O₂⁻", "note": "[Al(H₂O)₆]³⁺ + C₂F₃O₂⁻ ⇌ [Al(C₂F₃O₂)(H₂O)₅]²⁺ + H₂O.", "ωB97M-V": 6.6, "PBE0-D3(BJ)": 6.8, "r²SCAN-D4": 6.8, "LC-ωPBE-D3(BJ)": 6.5, "CCSD(T)": 6.8}, {"member": "β-alaninate, as C₃H₆NO₂⁻", "note": "[Al(H₂O)₆]³⁺ + C₃H₆NO₂⁻ ⇌ [Al(C₃H₇NO₂)(OH)(H₂O)₄]²⁺ + H₂O.", "ωB97M-V": 21.6, "PBE0-D3(BJ)": 22.9, "r²SCAN-D4": 22.8, "LC-ωPBE-D3(BJ)": 22.4, "CCSD(T)": 21.6}], "agreement": {"margin": 0.5, "all methods": {"on_each_member's_sign": {"agree": 31, "disagree": 0}, "on_each_pair's_order": {"agree": 415, "disagree": 16, "too_close_to_tell": 34}}, "PBE0-D3(BJ) against ωB97M-V": {"on_each_member's_sign": {"agree": 31, "disagree": 0}, "on_each_pair's_order": {"agree": 431, "disagree": 0, "too_close_to_tell": 34}, "mean_difference": 0.439, "mean_absolute_difference_as_percent_of_the_mean_size": 3.8, "mean_absolute_difference_in_changes_between_members_as_percent_of_their_mean_size": 7.6}, "r²SCAN-D4 against ωB97M-V": {"on_each_member's_sign": {"agree": 31, "disagree": 0}, "on_each_pair's_order": {"agree": 428, "disagree": 0, "too_close_to_tell": 37}, "mean_difference": 0.0258, "mean_absolute_difference_as_percent_of_the_mean_size": 4.3, "mean_absolute_difference_in_changes_between_members_as_percent_of_their_mean_size": 10.4}, "LC-ωPBE-D3(BJ) against ωB97M-V": {"on_each_member's_sign": {"agree": 31, "disagree": 0}, "on_each_pair's_order": {"agree": 429, "disagree": 1, "too_close_to_tell": 35}, "mean_difference": 0.606, "mean_absolute_difference_as_percent_of_the_mean_size": 5.1, "mean_absolute_difference_in_changes_between_members_as_percent_of_their_mean_size": 10.1}, "CCSD(T) against ωB97M-V": {"on_each_member's_sign": {"agree": 29, "disagree": 0}, "on_each_pair's_order": {"agree": 370, "disagree": 0, "too_close_to_tell": 36}, "mean_difference": 0.352, "mean_absolute_difference_as_percent_of_the_mean_size": 3.6, "mean_absolute_difference_in_changes_between_members_as_percent_of_their_mean_size": 7.8}}}, {"quantity": "the product's shortest bond from the centre to that ligand, in Å", "methods_and_checks": ["B3LYP-D4 in C-PCM water, with no outer waters. Each species' form was chosen by ωB97M-V, allowing for outer waters, and so needn't be its lowest without them, or in another method."], "members": [{"member": "8-hydroxyquinolinate, as C₉H₆NO⁻", "note": "In [Al(C₉H₆NO)(H₂O)₄]²⁺.", "B3LYP-D4": 1.831}, {"member": "L-alaninate, as C₃H₆NO₂⁻", "note": "In [Al(C₃H₇NO₂)(OH)(H₂O)₄]²⁺.", "B3LYP-D4": 1.893}, {"member": "L-histidinate, as C₆H₈N₃O₂⁻", "note": "In [Al(C₆H₈N₃O₂)(H₂O)₃]²⁺.", "B3LYP-D4": 1.864}, {"member": "L-lactate, as C₃H₅O₃⁻", "note": "In [Al(C₃H₅O₃)(H₂O)₄]²⁺.", "B3LYP-D4": 1.84}, {"member": "L-prolinate, as C₅H₈NO₂⁻", "note": "In [Al(C₅H₉NO₂)(OH)(H₂O)₄]²⁺.", "B3LYP-D4": 1.894}, {"member": "L-serinate, as C₃H₆NO₃⁻", "note": "In [Al(C₃H₆NO₃)(H₂O)₄]²⁺.", "B3LYP-D4": 1.847}, {"member": "acetate, as C₂H₃O₂⁻", "note": "In [Al(C₂H₃O₂)(H₂O)₅]²⁺.", "B3LYP-D4": 1.843}, {"member": "acetohydroxamate, as C₂H₄NO₂⁻", "note": "In [Al(C₂H₄NO₂)(H₂O)₄]²⁺.", "B3LYP-D4": 1.851}, {"member": "acetylacetonate, as C₅H₇O₂⁻", "note": "In [Al(C₅H₇O₂)(H₂O)₄]²⁺.", "B3LYP-D4": 1.836}, {"member": "benzoate, as C₇H₅O₂⁻", "note": "In [Al(C₇H₅O₂)(H₂O)₅]²⁺.", "B3LYP-D4": 1.838}, {"member": "bicinate, as C₆H₁₂NO₄⁻", "note": "In [Al(C₆H₁₃NO₄)(OH)(H₂O)₄]²⁺.", "B3LYP-D4": 1.879}, {"member": "bromide, as Br⁻", "note": "In [AlBr(H₂O)₅]²⁺.", "B3LYP-D4": 2.435}, {"member": "chloride, as Cl⁻", "note": "In [AlCl(H₂O)₅]²⁺.", "B3LYP-D4": 2.239}, {"member": "fluoride, as F⁻", "note": "In [AlF(H₂O)₅]²⁺.", "B3LYP-D4": 1.724}, {"member": "formate, as CHO₂⁻", "note": "In [Al(CHO₂)(H₂O)₅]²⁺.", "B3LYP-D4": 1.855}, {"member": "glycinate, as C₂H₄NO₂⁻", "note": "In [Al(C₂H₄NO₂)(H₂O)₄]²⁺.", "B3LYP-D4": 1.842}, {"member": "glycolate, as C₂H₃O₃⁻", "note": "In [Al(C₂H₃O₃)(H₂O)₄]²⁺.", "B3LYP-D4": 1.843}, {"member": "hexafluoroacetylacetonate, as C₅HF₆O₂⁻", "note": "In [Al(C₅HF₆O₂)(H₂O)₄]²⁺.", "B3LYP-D4": 1.873}, {"member": "hypophosphite, as H₂PO₂⁻", "note": "In [Al(H₂PO₂)(H₂O)₅]²⁺.", "B3LYP-D4": 1.821}, {"member": "maltolate, as C₆H₅O₃⁻", "note": "In [Al(C₆H₅O₃)(H₂O)₄]²⁺.", "B3LYP-D4": 1.837}, {"member": "methanesulfonate, as CH₃O₃S⁻", "note": "In [Al(CH₃O₃S)(H₂O)₅]²⁺.", "B3LYP-D4": 1.858}, {"member": "nitrate, as NO₃⁻", "note": "In [Al(NO₃)(H₂O)₅]²⁺.", "B3LYP-D4": 1.908}, {"member": "nitrite, as NO₂⁻", "note": "In [Al(NO₂)(H₂O)₅]²⁺.", "B3LYP-D4": 1.876}, {"member": "peroxide, as HO₂⁻", "note": "In [Al(HO₂)(H₂O)₅]²⁺.", "B3LYP-D4": 1.829}, {"member": "phenolate, as C₆H₅O⁻", "note": "In [Al(C₆H₅O)(H₂O)₅]²⁺.", "B3LYP-D4": 1.773}, {"member": "picolinate, as C₆H₄NO₂⁻", "note": "In [Al(C₆H₄NO₂)(H₂O)₄]²⁺.", "B3LYP-D4": 1.853}, {"member": "silicate, as H₃SiO₄⁻", "note": "In [Al(H₃SiO₄)(H₂O)₅]²⁺.", "B3LYP-D4": 1.784}, {"member": "sulfamate, as H₂NSO₃⁻", "note": "In [Al(H₂NSO₃)(H₂O)₅]²⁺.", "B3LYP-D4": 1.878}, {"member": "thiocyanate, as NCS⁻", "note": "In [Al(NCS)(H₂O)₅]²⁺.", "B3LYP-D4": 1.874}, {"member": "trifluoroacetate, as C₂F₃O₂⁻", "note": "In [Al(C₂F₃O₂)(H₂O)₅]²⁺.", "B3LYP-D4": 1.867}, {"member": "β-alaninate, as C₃H₆NO₂⁻", "note": "In [Al(C₃H₇NO₂)(OH)(H₂O)₄]²⁺.", "B3LYP-D4": 1.864}]}]}